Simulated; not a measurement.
{"formula": "EuWO4", "space_group": "I4_1/a", "property": "relaxed structure and ground state", "method": {"name": "r²SCAN+D4", "program": "dft", "in_general": "The crystal is relaxed with density functional theory in a plane-wave PAW code, using r²SCAN+D4, with spin. That is r²SCAN, a meta-GGA functional, with the D4 correction for dispersion forces. DFT starts from a learned potential's guess (PET-MAD or PET-OMat) where that lies near the starting structure, and from the starting structure too where the guess goes far. A few collinear magnetic orders are tried wherever a moment survives, and the relaxation keeps the starting symmetry unless such an order lowers it. All this is at 0 K, for perfectly ordered crystals, without zero-point energy, spin–orbit coupling or a Hubbard U. D4 adds an attraction between pairs of atoms, whose strength goes by their elements, their numbers of neighbours and their estimated charges, and a term for triples. For many elements the pairs' strength can change abruptly with the number of neighbours, which put steps of up to 40 meV per atom in the energies of their measured crystals as we scaled the cells. Such steps turned up with Be, Na, Mg, K, Ca, Cr, Mn, Fe, Co, Ni, Rb, Sr, Tc, Ru, Pd, In, Sn, Cs, Ba, Eu, Re, Os, Tl and Pb, though seldom with some of them. Smaller ones, of up to about 7 meV per atom, also turned up with some of the other elements, most often Mo and W.", "caveats": ["r²SCAN can make the volume of a compound of divalent Eu 5% too small. It also binds trivalent Eu too weakly, by about 0.6 eV for each Eu atom beyond its usual error, in our test against measurement."]}, "notes": ["r²SCAN can make the volume of a compound of divalent Eu 5% too small. It also binds trivalent Eu too weakly, by about 0.6 eV for each Eu atom beyond its usual error, in our test against measurement.", "The dispersion term of r²SCAN+D4 can change abruptly with an atom's number of neighbours. As we scaled measured crystals' cells, this put steps of up to 4 meV per atom in the energies of some with Eu. We didn't check this crystal or its elements' references for such a step. One could make its cell and energy wrong."], "caution": "Some of these results are doubtful; see the notes after them.", "values": {"volume_Å3_per_atom": 13.98, "density_g_per_cm3": 7.91, "formation_energy_eV_per_atom": -2.901, "band_gap_eV": 0.24, "least_direct_gap_eV": 0.24, "magnetic_order": "ferromagnetic", "net_spin_moment_μB_per_formula_unit": 7.0, "largest_atomic_spin_moment_μB": 6.65}, "structure": {"origin_choice": 2, "cell": {"a": 5.361, "c": 11.675}, "sites": [["Eu", "4a", 0, 0.25, 0.125], ["W", "4b", 0, 0.25, 0.625], ["O", "16f", 0.1487, 0.0118, 0.7089]], "relaxed_in": "r²SCAN+D4", "starting_structure": "a calculated one from the Open Quantum Materials Database", "before_relaxation": {"space_group": "I4_1/a", "origin_choice": 2, "cell": {"a": 5.283, "c": 11.446}, "sites": [["Eu", "4a", 0, 0.25, 0.125], ["W", "4b", 0, 0.25, 0.625], ["O", "16f", 0.154, 0.0097, 0.7117]]}}, "notes_on_the_results": {"notes": ["Relaxed EuWO₄: space group I4_1/a, 12 atoms in the primitive cell, 13.98 Å³ per atom, 7.91 g/cm³", "Neighbours: Eu has 8 O (4 at 2.52 and 4 at 2.54 Å) [EuO₈ triangular dodecahedron]. W has 4 O at 1.80 Å [WO₄ tetrahedron, angles 107 to 114°]. O has 1 W at 1.80 Å and 2 Eu at 2.52 and 2.54 Å. The shortest Eu–W distance is 3.79 Å, Eu–Eu 3.96 Å and W–W 3.96 Å.", "Formation energy: −2.901 eV per atom, from distorted bcc Eu (space group Cmme, antiferromagnetic in r²SCAN+D4), bcc W (space group Im-3m) and O₂ molecules.", "Magnetism: ferromagnetic, with a net moment of 7.00 μB per formula unit (μ₀M = 0.972 T). The moments within atomic spheres, whose radii are about 0.4 of each atom's shortest bond and so grow with it, are Eu 6.65, W 0.07 μB.", "This is the lowest state found from seven collinear starts. On the structure relaxed from parallel spins, rougher runs with fewer k-points give the states these energies in meV per Eu, by the share of Eu–Eu pairs that are opposed: parallel, 0; 1/4 at 3.96 Å, half at 5.36 Å and half at 6.67 Å, +4.6; half at 3.96 Å, none at 5.36 Å and half at 6.67 Å, +5.1; 1/4 at 3.96 Å, half at 5.36 Å and 3/4 at 6.67 Å, +5.9; all at 3.96 Å, none at 5.36 Å and all at 6.67 Å, +7.2. With the full k-points, and relaxed only where that promised a gain, the best other state of short period lies 5.1 meV per Eu higher. An order that turns over less often, as with two layers up and two down, or unevenly, as with one spin in four, lies closer to parallel spins, at +4.7 meV per Eu with the full k-points, but isn't counted as the best other state. The list leaves out further states, from +6.3 up.", "Band gap (r²SCAN+D4): 0.24 eV, direct, at Γ. Both edges belong to the majority spin. The valence bands are as high at a point near k = (0.47, 0.5, 0.04), to within 0.01 eV. But r²SCAN puts europium's filled 4f states too high, so the real gap may be much wider. Here k is in the reciprocal axes of the conventional cell."], "on_the_method": {"caveats": ["The valence bands are as high at a point near k = (0.47, 0.5, 0.04), to within 0.01 eV. But r²SCAN puts europium's filled 4f states too high, so the real gap may be much wider."]}}, "run_times": {"this_calculation": ["The learned potential PET-OMat, first guess at the structure, which DFT may not use (12 atoms): 13 s on 4 vCPUs (AMD EPYC).", "r²SCAN+D4 single point, 5 runs (12 atoms, spin-polarised): from 13 s (75 k-points, light settings) to 43 s (128 k-points, light settings) on 4 vCPUs, summing to 2.4 min.", "r²SCAN+D4 single point, 9 runs (spin-polarised): from 16 s (24 atoms, 64 k-points, light settings) to 2.6 min (48 atoms, 108 k-points) on 16 vCPUs, summing to 6.9 min.", "r²SCAN+D4 relaxation (12 atoms, 128 k-points, spin-polarised, 6 steps): 25 s on 16 vCPUs (AMD EPYC).", "r²SCAN+D4 single point with band energies, 2 runs (12 atoms, 432 k-points, spin-polarised): 16 s (bands at 9 k-points) and 18 s (bands at 126 k-points) on 16 vCPUs (AMD EPYC).", "Together these used 2.3 vCPU-hours."]}}